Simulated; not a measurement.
{"formula": "Mg6Pd5Bi", "space_group": "Immm", "property": "optical response and colour of a metal", "method": {"name": "r²SCAN", "program": "dft", "known_error": "In our tests on 21 metals, its reflectance near 633 nm missed the measured one by 4 percentage points in the median, but by 19 to 28 in copper, TiN and AuAl₂, and in an earlier test by 38 in VN."}, "notes": ["The spectrum is that of independent particles, without local fields or spin–orbit coupling. The free electrons' damping isn't calculated, but taken as 0.1 eV. The transitions between bands are smeared by 0.1 eV, and their lifetimes, which would smooth peaks and dips, are left out.", "A reflectance is a flat surface's at normal incidence, and the colour is that of its mirror reflection in daylight. They and ε are means over polarisations. The film is free-standing and has that mean ε, and the sunlight is AM1.5G. The sphere is far smaller than the wavelength, and a value for a range is a mean over photon energy.", "The lowest plasmon is taken as the first energy at which ε₁ rises through zero with an ε₂ under 2, or under 5 if that zero is sharp. The strongest peak of energy loss can lie far higher. Over 8 eV ε₁ often grazes zero, so the plasmon can be many eV wide, and another zero could have counted. Its energy hasn't been tested against measurement."], "values": {"unscreened_plasma_energy_of_free_electrons_eV": 5.2, "least_unscreened_plasma_energy_over_polarisations_eV": 4.9, "polarisation_of_plasmon_and_onset": "along b", "lowest_plasmon_eV": 13.71, "interband_onset_eV": null, "reflectance_percent": {"450 nm": 63, "550 nm": 69, "633 nm": 69, "650 nm": 70}, "permittivity_at_633_nm": {"ε1": -13, "ε2": 15}, "interband_ε2": {"0.5 eV": 116, "0.75 eV": 62, "1 eV": 33, "1.25 eV": 22, "1.5 eV": 20, "2 eV": 14, "3 eV": 7.0, "5 eV": 4.3}, "plasmonic_quality_−ε1/ε2_at_633_nm": 0.88, "colour_CIELAB": {"L*": 86, "a*": -1, "b*": 5, "C*": 5}, "sunlight_absorbed_by_an_opaque_piece_percent": 27, "daylight_through_a_10_nm_film_percent": 29, "width_of_hyperbolic_range_eV": 0.0, "absorption_of_a_small_sphere_in_water_um2_per_um3": {"400 to 700 nm": 22, "700 to 1350 nm": 4.0}, "mean_interband_ε2_from_800_to_2500_nm": 44}, "structure": {"cell": {"a": 4.459, "b": 6.859, "c": 13.483}, "sites": [["Mg", "4g", 0, 0.2165, 0], ["Mg", "8l", 0, 0.2676, 0.3254], ["Pd", "2b", 0, 0.5, 0.5], ["Pd", "4i", 0, 0, 0.1696], ["Pd", "4j", 0.5, 0, 0.3355], ["Bi", "2c", 0.5, 0.5, 0]], "relaxed_in": "r²SCAN", "starting_structure": "a calculated one from the Alexandria database"}, "ground_state": {"method": "r²SCAN", "program": "dft", "energy_above_hull_meV_per_atom": 65, "magnetic_order": "none"}, "notes_on_the_results": {"notes": ["The free electrons' plasma energy is 5.20 eV (5.2 along a, 5.4 along b and 4.9 along c). The plasmon is given for light polarised along b, where the crystal conducts best. That polarisation's ε₁ first rises through zero at 9.98 eV, but with an ε₂ of 2.3 that is too damped to count as a plasmon. With such a loss a zero counts only if its width is under a fifth of its energy, and this one's width is more than that energy. The lowest zero that is sharp, or has little loss, is the plasmon at 13.71 eV.", "For light polarised along b, the ε₂ of the transitions between bands is already over 1 at 0.3 eV, the lowest energy that is looked at, so no onset is given. A clear window, in which it stays under 1 just above the plasmon, is looked for only where the plasmon lies under 5 eV.", "At 633 nm, by axis, ε is −5.8 + 16i along a, −15 + 14i along b and −19 + 16i along c. Depending on the polarisation, it reflects 58% along a, 73% along b and 77% along c, a contrast of 19 points.", "The absorption of a small sphere of it in water has no strong, clear peak between 0.5 and 5 eV, but rises to 111 μm² per μm³ by 5 eV. The sphere's plasmon needs ε₁ near −3.5 and a small ε₂."]}, "run_times": {"this_property": ["r²SCAN single point with independent-particle optics (12 atoms, 320 k-points, 160-point k-mesh for the optics, 172 bands, k·p interpolation between the k-points): 2.3 min on 4 vCPUs (AMD EPYC)."]}}